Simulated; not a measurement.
{"formula": "Rb2Pb(OH)6", "space_group": "R-3", "property": "relaxed structure and formation energy", "method": {"name": "r²SCAN", "program": "our DFT code", "known_error": "On oxides and halides in our tests, it missed measured formation enthalpies by 0.07 eV per atom and volumes by 1% on average. Its competing phases and elements may have used any of our builds. Put on one zero, their energies agreed within 0.13 meV per atom in nine of ten, but about one magnetic run in fifty ended in another state."}, "notes": ["A learned potential took the relaxation's first steps, and DFT finished it. No distortion of lower symmetry was looked for, except any that an order of spins or orbitals brings, so the crystal may be unstable against one.", "The values with spin–orbit coupling rest on a further run, with no atom moved. All the others leave it out. In our tests on six compounds, our DFT code and VASP differed by 0.01 eV per atom on average in the coupling's effect on the formation energy.", "The hull is built from a list of measured and predicted phases of these elements, in the same method. Most of those were relaxed by a learned potential and then loosely by DFT, which in a few left the potential's cell as it was.", "Without spin–orbit coupling, which lowers free atoms of Tl, Pb, Bi and Po, the cohesive energy is too high.", "The formation energy leaves out zero-point energy, which matters with so much hydrogen.", "The formation energy is relative to bcc Rb, fcc Pb, O₂ molecules and H₂ molecules.", "Our list of phases has no other structure of this formula, so none was compared.", "The gap in r²SCAN is typically 20 to 30% too narrow, by our tests."], "structure": {"cell": {"a": 6.867, "c": 12.992}, "sites": [["Rb", "6c", 0, 0, 0.2897], ["Pb", "3a", 0, 0, 0], ["O", "18f", 0.0396, 0.4597, 0.7632], ["H", "18f", 0.007, 0.5609, 0.803]], "relaxed_in": "r²SCAN", "before_relaxation": {"source": "a calculated one, made by putting other elements into a structure from the Materials Project or the Crystallography Open Database and relaxing it with the learned potential PET-OMat", "space_group": "R-3", "cell": {"a": 7.075, "c": 12.729}, "sites": [["Rb", "6c", 0, 0, 0.2981], ["Pb", "3a", 0, 0, 0], ["O", "18f", 0.0428, 0.4673, 0.7671], ["H", "18f", 0.0119, 0.5702, 0.8061]]}}, "values": {"formation_energy_eV_per_atom": -1.257, "energy_above_hull_meV_per_atom": 0, "cohesive_energy_eV_per_atom": 3.62, "band_gap_eV": 2.8, "gap_is_direct": true, "least_direct_gap_eV": 2.8, "density_g_per_cm3": 4.51, "volume_Å3_per_atom": 11.79, "magnetic_order": "none", "formation_energy_with_spin_orbit_eV_per_atom": -1.24, "band_gap_with_spin_orbit_eV": 2.8, "least_direct_gap_with_spin_orbit_eV": 2.8, "dimensions_of_bonding": 3, "is_polar": false, "nearest_neighbours_Å": {"O–H": 0.98, "Pb–O": 2.19, "Rb–O": 2.9}, "neighbours": {"Rb": "9 O (3 at 2.90, 3 at 3.08 and 3 at 3.11 Å)", "Pb": "6 O at 2.19 Å [PbO₆ octahedron]", "O": "1 H at 0.98 Å, 1 Pb at 2.19 Å and 3 Rb (1 at 2.90, 1 at 3.08 and 1 at 3.11 Å)", "H": "1 O at 0.98 Å, facing 1 O at 1.94 Å (O–H···O 167°)"}, "shortest_distances_of_other_pairs_Å": {"Rb–Pb": 3.76}, "lowest_mixture_of_other_formulas": [{"formula": "RbOH·2H2O", "space_group": "P4mm", "share_of_atoms": 0.6, "formation_energy_eV_per_atom": -1.221, "structure_is_from": "our own calculations"}, {"formula": "Rb2Pb3O7", "space_group": "Pnma", "share_of_atoms": 0.267, "formation_energy_eV_per_atom": -1.226, "structure_is_by_analogy": true}, {"formula": "RbOH·H2O", "space_group": "Cmc2_1", "share_of_atoms": 0.133, "formation_energy_eV_per_atom": -1.292, "structure_is_from": "the Materials Project"}], "energy_above_that_mixture_meV_per_atom": -25}, "notes_on_the_results": {"notes": ["The relaxed crystal is itself among the listed phases, one from OQMD.", "No moments survive from a start with parallel spins.", "The band gap is direct, at Γ."]}, "run_times": {"relaxation_and_ground_state": ["Our DFT code, r²SCAN single point, 3 runs (15 atoms): from 6 s (50 k-points) to 19 s (256 k-points) on 4 vCPUs (Intel Xeon), summing to 34 s.", "Our DFT code, r²SCAN relaxation (15 atoms, 4×4×4 k-mesh, 5 steps): 12 s on 4 vCPUs (Intel Xeon).", "Our DFT code, r²SCAN single point with band energies (15 atoms, 4×4×4 k-mesh, bands at 80 k-points): 5 s on 16 vCPUs (Intel Xeon).", "Our DFT code, r²SCAN single point with band energies (15 atoms, 4×4×4 k-mesh, bands at 4 k-points): 6 s on 4 vCPUs (Intel Xeon).", "Our DFT code, r²SCAN+SOC single point with band energies (15 atoms, 50 k-points, bands at 9 k-points): 8 s on 16 vCPUs (Intel Xeon).", "Together these used 6.9 vCPU-minutes."]}}